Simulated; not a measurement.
{"formula": "Sr4AsS2Cl", "space_group": "I4/mmm", "property": "orbital make-up of the electronic states", "method": {"name": "r²SCAN+rVV10, with Löwdin's projections of the states", "program": "our DFT code", "known_error": "In our tests on 61 crystals, our DFT code and VASP agreed within 0.05 eV on a centre and 1 point on a share nine times in ten, but another choice of orbitals often changes a share by 10 to 60% of itself, and typically moves a centre by 0.1 eV, or by 0.3 for an early metal's d and 0.7 for a metal's p."}, "notes": ["Our DFT code projects the states on free atoms' orbitals, made orthogonal by Löwdin's method, and our own script averages over energy, so counts and shares are approximate.", "A shell's centre is the mean energy of the middle 80% of its filled states, over all its element's atoms, and its marks are the means around their 10% and 90% points. Its count includes its share of the bonds, so a formally empty shell has one too.", "Energies are from the valence-band top, and states are counted down to −17 eV. A shell may have gaps between its marks, so its centre is a mean and needn't be a level. Weight in a distant band can pull a mark far out, and the centre too.", "The shares of the highest filled and the lowest empty state are means over any states that are degenerate with them. Those within 0.3 eV can differ, since a flatter band nearby can outweigh that state.", "The rest of the states lies in shells that aren't named, such as most elements' outer s, or in no orbital, as between the atoms. Most metals' empty p shells aren't projected on, so their neighbours' counts and shares take in part of that weight.", "The empty d shell of Sr is projected on for the shares, and not for the counts.", "The d shell of Sr is wide enough to take in part of the neighbours' states, so its weight in the filled states can be too high.", "The remaining notes are on the crystal's structure and ground state.", "The gap in r²SCAN+rVV10 is typically 20 to 30% too narrow, by our tests."], "structure": {"cell": {"a": 6.095, "c": 12.298}, "sites": [["Sr", "4c", 0, 0.5, 0], ["Sr", "4e", 0, 0, 0.2421], ["As", "2a", 0, 0, 0], ["S", "4d", 0, 0.5, 0.25], ["Cl", "2b", 0, 0, 0.5]], "relaxed_in": "r²SCAN+rVV10", "starting_structure": "a calculated one from the Alexandria database"}, "values": {"filled_shells": {"As 4s": {"electrons_per_atom": 1.7, "centre_eV": -8.89, "lower_mark_eV": -9.0, "upper_mark_eV": -8.7}, "As 4p": {"electrons_per_atom": 5.0, "centre_eV": -0.73, "lower_mark_eV": -1.4, "upper_mark_eV": -0.4}, "S 3p": {"electrons_per_atom": 5.4, "centre_eV": -2.46, "lower_mark_eV": -3.0, "upper_mark_eV": -1.9}, "Cl 3p": {"electrons_per_atom": 5.7, "centre_eV": -5.55, "lower_mark_eV": -5.8, "upper_mark_eV": -5.4}}, "shares_within_0.3_eV_of_the_valence_band_top_percent": {"As 4p": 76, "Sr 4d": 17, "S 3p": 3, "Cl 3p": 1, "the rest": 4}, "shares_within_0.3_eV_of_the_conduction_band_bottom_percent": {"Sr 4d": 95, "S 3p": 1, "As 4p": 1, "the rest": 3}, "shares_of_the_highest_filled_state_percent": {"As 4p": 85, "Sr 4d": 7, "S 3p": 4, "the rest": 4}, "shares_of_the_lowest_empty_state_percent": {"Sr 4d": 98, "the rest": 2}}, "ground_state": {"method": "r²SCAN+rVV10", "program": "our DFT code", "energy_above_hull_meV_per_atom": 16, "magnetic_order": "none"}, "run_times": {"this_property": ["Our DFT code, r²SCAN+rVV10 single point with density of states, 2 runs (8 atoms, 5×5×5 k-mesh, 10×10×10 k-mesh for the density of states): 7 to 15 s each on 16 vCPUs.", "Of these, the runs added for the analysis of the shells (methods run: r²SCAN+rVV10) used 4.0 vCPU-minutes.", "Of these, the runs added for the analysis of the band edges (methods run: r²SCAN+rVV10) used 1.9 vCPU-minutes.", "A calculation may also rest on runs that weren't added for it."]}}